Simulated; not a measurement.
{"title": "On bare CaO(100), ZrCl₄ converts the oxide: one Ca atom leaves with Cl ligands, and the rest of the reagent stays", "sort": "conversion", "process": "A model of a step in thermal atomic layer etching. Materials and reagents are varied systematically, so this pair needn't be a known or workable etch.", "surface": "bare CaO(100). The reacting atom is one of the top Ca atoms, chosen for its low coordination. It starts with 5 O as neighbours.", "notation": "Each energy is that of its equation's right side less the left, so it's negative where energy is released. What isn't in square brackets is a gas.", "series": [{"series": "On oxides, ZrCl₄ converts the oxide: a metal atom leaves with Cl ligands, and the rest of the reagent stays", "what_changes": "the surface", "here": "bare CaO(100)"}, {"series": "On the (100) face of a rock-salt oxide, ZrCl₄ converts the oxide: a metal atom leaves with Cl ligands, and the rest of the reagent stays", "what_changes": "the compound", "here": "CaO"}, {"series": "On bare CaO(100), a reagent converts the oxide: one Ca atom leaves with Cl ligands, and the rest of the reagent stays", "what_changes": "the reagent", "here": "ZrCl₄"}, {"series": "On bare CaO(100), MCl₄ converts the oxide: one Ca atom leaves with Cl ligands, and the rest of the reagent stays", "what_changes": "the central atom M", "here": "Zr"}], "method": {"slab": "The slab was cut from the crystal, at r²SCAN+rVV10's lattice, as a stoichiometric and nonpolar one whose ending the learned potential PET-MAD chose. Both its sides were relaxed in r²SCAN+rVV10 before its lowest atoms were held. For this record DFT relaxed all but the 24 held atoms of the slab's 96 (Ca₄₈O₄₈), in a periodic cell of 12.19 by 12.19 Å at 67° (1.37 nm²) that is 27.5 Å high.", "dft": "Plane-wave PAW DFT in our DFT code, with a cutoff of 570 eV (around which the plane waves fade out), the Γ point alone, Gaussian smearing of 0.02 eV and a dipole correction. Each gas is one molecule in a box, at the same cutoff. Structures were converged on r²SCAN+rVV10's own forces, to 0.03 eV/Å unless a doubt says otherwise, by our optimiser, in which a learned potential only chooses the next point. Each energy is then a single point with a search for lower electronic states, magnetic ones included. The values in HSE06-D3(BJ), rev-vdW-DF2, RPBE and ωB97M-V are such single points on r²SCAN+rVV10's structures, and not those methods' own minima or saddles. RPBE has no dispersion term, so can put a state that dispersion binds, as it does a large adsorbed molecule, far too high.", "search": "Each changed surface was searched with the potential PET-MAD-S 1.6, learned from r²SCAN without spin, with D3(BJ) added, in 432 relaxations from random starts, short hot dynamics, ligands placed anew and hops of anions. Only forms in which every ligand is whole and bonded to some metal atom or the new centre, and no other metal atom has moved by over 1.6 Å, were counted. Those counts include a deeper search, from new starts and with more moves of anions, for the surface with 1 Zr in place of its Ca atom, and 2 Cl adsorbed. Molecules' shapes and spins were searched with the learned potential OrbMol-v2. DFT relaxed the lowest one or few of each, and its own lowest is given. A lower form may exist."}, "known_errors": ["This sort of step hasn't been checked against measurements on surfaces.", "A search with twice the effort and another seed led DFT to a form of one of the changed surfaces over 0.1 eV lower in 11 of 46 repeated cases (by up to 1.33 eV). Those repeats were made without any deeper search. On halides, slabs with 1.5 to 2.1 times the atoms changed 12 cases' energies by 0.076 eV on average (2.1% of their mean size), and by at most 0.22. VASP, on the same structures and where it found the same total moments, changed 26 cases' energies by 0.035 eV on average (1.3% of their mean size), and by at most 0.18. A finer k-mesh changed 24 cases' energies by 0.007 eV on average (0.2% of their mean size), and by at most 0.08.", "With two or more ligands on the atom, one search alone can miss a far lower form. ", "Molecules and crystals passed our check of the changes between like cases, against measured or tabulated enthalpies, which include the vibrations that these energies lack. r²SCAN+rVV10's mean errors, with their shares of the enthalpies' mean size, were 0.17 eV (5%) for 19 sublimations of halides, 0.10 eV (9%) for 13 gaseous dimers and adducts, 0.31 eV (33%) for 9 gas reactions that each exchange two to four F for Cl (half of it from InF₃ alone) and 0.33 eV (35%) for 4 reactions that form gaseous acetylacetonates. In the first two groups its values mostly lie above the enthalpies. On r²SCAN+rVV10's structures the four shares were 4, 8, 50 and 52% in HSE06-D3(BJ); 11, 10, 39 and 46% in rev-vdW-DF2; 43, 42, 41 and 53% in RPBE; 4, 5, 35 and 24% in ωB97M-V.", "Energies are electronic ones, extrapolated to no smearing, with no zero-point, thermal or entropy terms and no spin–orbit coupling. They hold for this slab and coverage, and the slab's size wasn't varied for this case.", "These are differences between minima. No barrier was calculated, nor any decomposition of the ligands, and each gas is the one written molecule, though some would condense or form larger ones.", "A conversion counts from the free reagent and the bare surface, so it includes the binding of all that stays. The merely adsorbed reagent may lie far lower, so a negative value doesn't show that the oxide is etched."], "values": [{"quantity": "energy of the conversion", "definition": "[the starting surface] + ZrCl₄ → [the surface with 1 Zr in place of its Ca atom, and 2 Cl adsorbed] + CaCl₂", "eV": {"r²SCAN+rVV10": -2.26, "HSE06-D3(BJ)": -2.55, "rev-vdW-DF2": -1.93, "RPBE": -1.85, "ωB97M-V": -2.6}, "agreement": "The 4 methods with dispersion agree on the sign, and span 0.67 eV, or 30% of r²SCAN+rVV10's value. RPBE, without dispersion, has the same sign as r²SCAN+rVV10."}], "states": {"about": "All of these are r²SCAN+rVV10's, unless a key names another method. An atom's number is its place in the cell, and a bonded neighbour is any atom within about 1.3 times the sum of the covalent radii. A slab's gap and edges are those of the whole thin slab at its k-points, surface states and underside included, so they aren't the material's own. Where a molecule has no bound empty level, its LUMO is a state of its box. The dipole is the whole cell's, and is positive where its positive end is on top. Numbers differ from state to state. Positions are those of the reacting atom, its ligands and their bonded neighbours, or of the atoms around a vacancy, with the vacuum along +z.", "each": [{"state": "the starting surface", "formula": "Ca₄₈O₄₈", "bonded_neighbours_Å": {"Ca41": "O55 2.35, O77 2.39, O81 2.39, O76 2.39, O79 2.39"}, "bonds_that_tie_it_to_the_surface_Å": {"Ca41": [2.35, 2.39, 2.39, 2.39, 2.39]}, "bader_charges_e": {"Ca41": 1.54}, "gap_eV": {"r²SCAN+rVV10": 3.33, "HSE06-D3(BJ)": 4.01}, "band_edges_from_the_vacuum_eV": {"r²SCAN+rVV10": {"highest_filled": -4.25, "lowest_empty": -0.92}, "HSE06-D3(BJ)": {"highest_filled": -4.85, "lowest_empty": -0.83}}, "dipole_e_Å": 0.01, "positions_Å": "Ca41 8.44 5.63 13.12; O55 8.44 5.63 10.77; O76 10.78 5.16 13.09; O77 8.91 7.97 13.09; O79 7.97 3.28 13.09; O81 6.09 6.09 13.09"}, {"state": "ZrCl₄", "formula": "ZrCl₄", "bonded_neighbours_Å": {"Zr1": "Cl5 2.32, Cl2 2.32, Cl4 2.32, Cl3 2.32"}, "bader_charges_e": {"Zr1": 2.35, "Cl5": -0.59}}, {"state": "the surface with 1 Zr in place of its Ca atom, and 2 Cl adsorbed", "formula": "Ca₄₇ZrO₄₈Cl₂", "other_starts_relaxed_by_dft_lie_higher_by_eV": [0.08, 0.14, 0.33], "bonded_neighbours_Å": {"Zr96": "O80 2.13, O75 2.13, O76 2.15, O78 2.15, O54 2.20, Cl97 2.51"}, "bonds_that_tie_it_to_the_surface_Å": {"Zr96": [2.13, 2.13, 2.15, 2.15, 2.2]}, "ligands'_bonds_to_metal_atoms_Å": ["Cl: Cl97–Zr96 2.51", "Cl: Cl98–Ca38 2.78, Cl98–Ca44 2.78"], "bader_charges_e": {"Zr96": 2.57, "Cl97": -0.78, "Cl98": -0.85, "sum over the ligands": -1.63}, "gap_eV": {"r²SCAN+rVV10": 3.26, "HSE06-D3(BJ)": 3.88}, "band_edges_from_the_vacuum_eV": {"r²SCAN+rVV10": {"highest_filled": -6.1, "lowest_empty": -2.84}, "HSE06-D3(BJ)": {"highest_filled": -6.72, "lowest_empty": -2.84}}, "dipole_e_Å": -1.49, "positions_Å": "Ca38 13.25 4.71 13.33; Ca44 3.62 6.55 13.33; O54 8.44 5.62 10.90; O75 10.53 5.21 13.02; O76 8.85 7.74 13.02; O78 8.02 3.51 13.01; O80 6.34 6.04 13.02; Zr96 8.44 5.62 13.11; Cl97 8.44 5.61 15.61; Cl98 14.53 5.63 15.62"}, {"state": "CaCl₂", "formula": "CaCl₂", "bonded_neighbours_Å": {"Ca1": "Cl2 2.46, Cl3 2.46"}, "bader_charges_e": {"Ca1": 1.63, "Cl2": -0.82, "Cl3": -0.82}, "homo_lumo_gap_eV": {"r²SCAN+rVV10": 5.06, "HSE06-D3(BJ)": 5.44}, "positions_Å": "Ca1 8.01 8.01 8.50; Cl2 9.65 7.06 6.94; Cl3 6.36 8.93 10.07"}]}, "run_times": ["r²SCAN+rVV10 relaxation in our DFT code, with the learned potential PET-MAD choosing the steps, 5 runs (96 to 98 atoms): 33 to 153 s each on 16 vCPUs (AMD EPYC, Intel Xeon).", "r²SCAN+rVV10 single point in our DFT code, with a search for lower electronic states, 5 runs (96 to 98 atoms): 51 to 205 s each on 16 vCPUs (AMD EPYC, Intel Xeon).", "search for low forms with the learned potential PET-MAD and D3(BJ), 4 runs (97 to 98 atoms): 1,175 to 2,239 s each on 16 vCPUs (AMD EPYC, Intel Xeon).", "search for low forms with the learned potential PET-MAD and D3(BJ) (96 atoms): 1,881 s on 32 vCPUs (AMD EPYC).", "rev-vdW-DF2 single point in our DFT code, with a search for lower electronic states, 2 runs (96 to 98 atoms): 46 to 85 s each on 16 vCPUs (AMD EPYC, Intel Xeon).", "RPBE single point in our DFT code, with a search for lower electronic states, 2 runs (96 to 98 atoms): 28 to 57 s each on 16 vCPUs (AMD EPYC).", "HSE06-D3(BJ) single point in our DFT code, with a search for lower electronic states (96 atoms): 23 s on one H200.", "ωB97M-V single point in our DFT code, with a search for lower electronic states (96 atoms): 26 s on one H200.", "search for a molecule's low forms with the learned potential OrbMol-v2, 2 runs (3 to 5 atoms): 7 to 11 s each on 8 vCPUs (AMD EPYC, Intel Xeon).", "r²SCAN+rVV10 relaxation of a molecule in our DFT code, with the learned potential OrbMol-v2 choosing the steps, 2 runs (3 to 5 atoms): 17 to 28 s each on 16 vCPUs (AMD EPYC).", "r²SCAN+rVV10 single point of a molecule in our DFT code, with a search for lower electronic states, 2 runs (3 to 5 atoms): 36 s each on 8 vCPUs (AMD EPYC).", "rev-vdW-DF2 single point of a molecule in our DFT code, with a search for lower electronic states, 2 runs (3 to 5 atoms): 20 to 26 s each on 8 vCPUs (AMD EPYC).", "RPBE single point of a molecule in our DFT code, with a search for lower electronic states, 2 runs (3 to 5 atoms): 10 to 11 s each on 8 vCPUs (AMD EPYC).", "HSE06-D3(BJ) single point of a molecule in our DFT code, with a search for lower electronic states (5 atoms): 12 s on one H200.", "ωB97M-V single point of a molecule in our DFT code, with a search for lower electronic states (5 atoms): 21 s on one H100.", "HSE06-D3(BJ) single point in our DFT code, with a search for lower electronic states (98 atoms): 14 s on one H100.", "ωB97M-V single point in our DFT code, with a search for lower electronic states (98 atoms): 30 s on one H100.", "HSE06-D3(BJ) single point of a molecule in our DFT code, with a search for lower electronic states (3 atoms): 29 s on 8 vCPUs (AMD EPYC).", "ωB97M-V single point of a molecule in our DFT code, with a search for lower electronic states (3 atoms): 61 s on 8 vCPUs (AMD EPYC)."]}